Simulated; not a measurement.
{"formula": "Sc2WO6", "space_group": "P4_2/mnm", "property": "doping limits", "method": {"name": "r²SCAN supercells of the charged native defects, at one k-point, corrected for their size, and set against HSE06's band edges", "program": "VASP 6.6.1, with our DFT code for the band edges and the permittivity, and pydefect 0.10.1 for the correction", "known_error": "Where two crystals' limits differed by 0.75 eV or more, the one with the lower value had reached the higher measured carrier density in 26 of 26 p-type pairs, mostly against three oxides, and 36 of 47 n-type ones, and in wide gaps the limits can be too hopeful by 0.7 eV or more."}, "notes": ["A limit is the Fermi level at which the first of these native defects costs nothing, and says nothing of whether a dopant dissolves or is shallow.", "The remaining notes are on the crystal's structure and ground state.", "The gap in r²SCAN is typically 20 to 30% too narrow, by our tests.", "With spin–orbit coupling a gap in r²SCAN is usually too narrow, so it needn't be nearer the real one than the gap without."], "caution": "Some of these results are doubtful; see the notes after them.", "values": {"host_band_gap_eV": 3.93, "p_type_limit_above_valence_band_eV": 1.75, "n_type_limit_below_conduction_band_eV": 0.44, "growth_for_these_limits": "the best for each doping", "are_only_lower_bounds": true}, "structure": {"cell": {"a": 4.755, "c": 9.333}, "sites": [["Sc", "4e", 0, 0, 0.3336], ["W", "2a", 0, 0, 0], ["O", "4f", 0.2875, 0.2875, 0], ["O", "8j", 0.3102, 0.3102, 0.347]], "relaxed_in": "r²SCAN", "starting_structure": "a calculated one from the Alexandria database"}, "ground_state": {"method": "r²SCAN", "program": "our DFT code", "energy_above_hull_meV_per_atom": 9, "magnetic_order": "none"}, "notes_on_the_results": {"notes": ["The limits are from vacancies of Sc, W and O; the vacancy of a whole WO₆ ion; interstitial Sc, W and O; the antisites O on Sc, O on W, Sc on O, W on O, W on Sc and Sc on W. Net charges are in brackets, with any spin. With its electrons paired, each is taken at its usual charges, or, if it has none, at growing charges of both signs, up to one that is too great for it, and beyond 4 only as far as its ions' full charges lead. Unpaired electrons are tried where one of those states has a level for them. A listed state needn't be the defect's stable one anywhere in the gap, and at a high charge may include carriers that the host traps beside it. No molecular ion was calculated as an interstitial. The supercell has 72 atoms, and its images lie 9.5 Å apart. There, at one mean-value k-point, away from Γ, VASP relaxed 80 defect structures with PBEsol, and then, with r²SCAN, each defect's best at each charge that it held. A relaxation stops, often at its first step in the second functional, once it is predicted to gain under 4 meV more in the first or 8 meV in the second, and that gain is counted. One that runs out of steps may have up to 50 meV left. The size correction (after Kumagai and Oba) uses a static permittivity of 34.", "Aligned by the mean electrostatic potential, HSE06's valence-band top lies 0.66 eV below r²SCAN's, and its conduction-band bottom 0.45 eV above r²SCAN's, whose gap is 2.81 eV with the supercell's settings. These values leave out spin–orbit coupling, which narrows the ground state's gap by 0.10 eV. HSE06 can make a gap this wide too narrow, and both limits too hopeful. In our tests the limits were up to 0.7 eV too hopeful in main-group oxides and nitrides, and the gaps fell shortest in salts, while those of titanates and a tantalate were about right. The chemical potentials are bounded by the crystal's competing phases, calculated in our DFT code with r²SCAN at 0 K, and by O₂ at 1000 K and 1 bar, with free energies from CODATA and the NIST-JANAF tables. Any lower form of its own formula is ignored.", "p-type limit: 1.75 eV, counted from the valence-band top into the gap. With the Fermi level there, W on Sc (3+) costs nothing. This is in the growth that favours p-type doping most, with chemical potentials, counted from the elements at 0 K, of −8.06 eV for Sc, −6.07 eV for W and −1.10 eV for O, in equilibrium with O₂ gas at 1000 K and 1 bar and solid Sc₆WO₁₂ from Alexandria. The limit depends on how stable solid Sc₆WO₁₂ really is, for which only a predicted structure was used.", "In that growth, with the Fermi level at the valence-band top, the formation energies, in the order in which the donors would pin it, are −5.24 eV for W on Sc (3+), −6.76 eV for interstitial W (6+), −2.19 eV for W on Sc (2+, spin 1/2), −2.77 eV for interstitial Sc (3+), −4.35 eV for interstitial W (5+, spin 1/2), −1.69 eV for the O vacancy (2+), −5.98 eV for W on O (8+), −4.50 eV for W on O (7+, spin 1/2), −2.99 eV for Sc on O (5+), −2.98 eV for W on O (6+), −0.74 eV for Sc on O (4+, spin 1/2), −0.86 eV for W on O (5+, spin 1/2), −0.98 eV for the WO₆ vacancy (6+), 0.45 eV for interstitial Sc (2+, spin 1/2), 1.37 eV for W on O (4+, spin 1), 1.88 eV for Sc on O (3+), 4.00 eV for W on O (3+, spin 1/2), 5.12 eV for Sc on O (2+, spin 1/2), 6.65 eV for W on O (2+), 8.28 eV for Sc on O (+) and 9.82 eV for W on O (+, spin 1/2). W on Sc (3+) has 6 O at 1.85 to 1.98 Å, where Sc had 6 O at 2.10 Å.", "n-type limit: 0.44 eV, counted from the conduction-band bottom into the gap. With the Fermi level there, the Sc vacancy (3−) costs nothing. This is in the growth that favours n-type doping most, with chemical potentials, counted from the elements at 0 K, of −5.37 eV for Sc, −0.68 eV for W and −2.90 eV for O, in equilibrium with solid Sc₆WO₁₂ from Alexandria and solid W₁₇O₄₇ from the Materials Project. The limit depends on how stable solid Sc₆WO₁₂ really is, for which only a predicted structure was used.", "In that growth, with the Fermi level at the conduction-band bottom, the formation energies, in the order in which the acceptors would pin it, are −1.31 eV for the Sc vacancy (3−), −1.10 eV for Sc on W (3−), −1.31 eV for the Sc vacancy (4−, spin 1/2), 0.53 eV for interstitial O (2−), 3.21 eV for the W vacancy (6−), 3.69 eV for O on Sc (5−), 3.63 eV for O on Sc (4−, spin 1/2), 1.90 eV for Sc on W (2−, spin 1/2), 3.02 eV for O on Sc (3−), 5.38 eV for the W vacancy (5−, spin 1/2), 6.46 eV for O on W (6−), 7.98 eV for O on W (5−, spin 1/2), 9.78 eV for O on W (4−), 5.23 eV for O on Sc (2−, spin 1/2), 2.95 eV for interstitial O (−, spin 1/2), 11.33 eV for O on W (3−, spin 1/2), 13.87 eV for O on W (2−, spin 1), 7.85 eV for O on Sc (−) and 16.53 eV for O on W (−, spin 1/2). Where a defect costs more at a greater charge, by these energies it never takes that charge with the Fermi level in the gap. Around the Sc vacancy (3−), its 6 nearest O (at first 2.10 Å away) move about 0.1 Å outwards.", "O on Sc (+), O on W (2+) and O on W (+) are left out, since each doesn't hold that charge here, and takes electrons from the valence band or from distant atoms. O on W (8−), O on W (7−), Sc on O (−), W on O (2−) and W on O (−) are left out, since each doesn't hold that charge here, and gives electrons to the conduction band or to distant atoms. Whether a defect holds a charge was tested only in PBEsol or r²SCAN, so a state that is left out might be held with the Fermi level between r²SCAN's band edge and HSE06's. The n-type limit lies beyond r²SCAN's own band edge, so such a state could pin the Fermi level sooner. A hole or an electron in a wide orbital that is made of a band's own states is taken to move with that band's edge from r²SCAN to HSE06. The formation energies above include that change, which is 0.45 eV for the Sc vacancy (4−, spin 1/2).", "A self-trapped electron in the perfect crystal, which isn't counted here, costs nothing with the Fermi level 0.53 eV below the conduction-band bottom, so by this method it pins the Fermi level there first.", "The remaining notes are on the crystal's structure and ground state.", "The crystal lies 9 meV per atom above another structure of this formula, one built by analogy with a form of Sc₂TeO₆, in space group P321."]}, "run_times": {"this_property": ["Our DFT code, r²SCAN single point (18 atoms, 75 k-points): 6 s on 4 vCPUs (AMD EPYC).", "Our DFT code, HSE06 single point with band energies (18 atoms, 75 k-points, bands at 3 k-points): 92 s on 16 vCPUs (AMD EPYC).", "Our DFT code, r²SCAN single point with band energies (18 atoms, 108 k-points, bands at 4 k-points): 9 s on 4 vCPUs (AMD EPYC).", "Our DFT code, r²SCAN DFPT Γ-point phonons, permittivity and Born charges with their ground state (18 atoms, 64 k-points, further k-points of its own for the field's response): 36 s on 16 vCPUs (AMD EPYC).", "pydefect, finite-size charge corrections, 122 runs: 2 to 3 s each on 4 vCPUs, summing to 4.3 min.", "Its runs, timed or not, include those on the perfect crystal, and any on an element, but not those behind its hull of competing phases."]}}